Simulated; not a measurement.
{"formula": "V3O4F2", "space_group": "P-1", "property": "effective masses", "method": {"name": "r²SCAN+U without spin–orbit coupling or phonons, as the bare bands' conductivity masses, averaged over each edge's carriers at 300 K", "program": "The DFT code and BoltzTraP2 26.3.1"}, "notes": ["A carrier's mass is the harmonic mean over directions.", "The distance to the next band is the least at one k-point, among the states within 0.1 eV of the edge.", "A density-of-states mass is that of one band with both spins which would hold as many carriers.", "The moments are held in their order, which a real crystal may have lost at 300 K. Another order, even of nearly the same energy, can halve or double a heavy mass.", "These masses can depend strongly on the U, and with the same U two codes differed by a quarter in one of our tests. Real carriers in such a crystal may hop as small polarons, which are left out.", "Coordinates of k are in the reciprocal axes of the conventional cell.", "The remaining notes are on the crystal's structure and ground state.", "In our tests on oxides, the gap in r²SCAN with a U missed measured ones by 0.5 eV on average, and was about as often too wide as too narrow.", "r²SCAN+U can choose the wrong magnetic order, or give one to a crystal that really has none."], "caution": "Some of these results are doubtful; see the notes after them.", "structure": {"cell": {"a": 4.572, "b": 5.524, "c": 7.591, "alpha": 86.08, "beta": 89.93, "gamma": 90.05}, "sites": [["V", "1a", 0, 0, 0], ["V", "1e", 0.5, 0.5, 0], ["V", "2i", 0.0323, 0.6766, 0.3331], ["V", "2i", 0.448, 0.1754, 0.3441], ["O", "2i", 0.1894, 0.7016, 0.1033], ["O", "2i", 0.2102, 0.3729, 0.4396], ["O", "2i", 0.3001, 0.8813, 0.4396], ["O", "2i", 0.3105, 0.2003, 0.1099], ["F", "2i", 0.2082, 0.0253, 0.7618], ["F", "2i", 0.2972, 0.5362, 0.7592]], "relaxed_in": "r²SCAN+U (U = 1 eV on V)", "starting_structure": "a calculated one from the Materials Project"}, "values": {"electron_mass_mₑ": 3.2, "electron_masses_by_direction_mₑ": {"at 12° from c": 1.9, "at 16° from [110]": 3.3, "at 4° from [1−10]": 10}, "electron_density_of_states_mass_mₑ": 3.3, "effective_density_of_conduction_states_at_300_K_per_cm3": 1.5e+20, "conduction_bottom_at": "near k = (0.07, −0.1, 0.45)", "distance_to_the_next_conduction_band_of_its_spin_eV": 0.01, "distance_to_the_conduction_bottom_of_the_other_spin_eV": 1.19, "hole_mass_mₑ": 4.2, "hole_masses_by_direction_mₑ": {"at 23° from [111]": 2.9, "at 13° from [01−1]": 4.9, "at 20° from the normal to the bc plane": 6.3}, "hole_density_of_states_mass_mₑ": 3.1, "effective_density_of_valence_states_at_300_K_per_cm3": 1.4e+20, "valence_top_at": "zone-boundary point k = (0, 0.5, 0)", "distance_to_the_next_valence_band_of_its_spin_eV": 0.03, "distance_to_the_valence_top_of_the_other_spin_eV": 1.99}, "ground_state": {"method": "r²SCAN+U", "program": "dft", "energy_above_hull_meV_per_atom": 18, "magnetic_order": "ferromagnetic"}, "notes_on_the_results": {"notes": ["HSE06 puts the conduction bottom at zone-boundary point k = (0, 0, 0.5), so the electrons' masses may differ from these.", "The gap of these bands, 0.51 eV, is well under HSE06's, 1.76, but HSE06 can overstate the gaps of such compounds, so either may be the nearer.", "The real crystal may be a metal, without these band edges.", "The remaining notes are on the crystal's structure and ground state.", "Another structure of this formula, one from the Materials Project in space group Pmn2_1, lies 17 meV per atom below the crystal."], "on_the_method": {"known_error": "We have no test on magnets or on bands as narrow as its electrons' and holes', whose masses depend strongly on the functional and the U, and whose real carriers often hop as small polarons."}}, "run_times": {"this_property": ["r²SCAN+U single point with band energies, 6 runs (18 atoms, 192 k-points, spin-polarised): from 19 s (bands at 1 k-point) to 50 s (bands at 320 k-points) on 16 vCPUs, summing to 3.7 min.", "BoltzTraP2, band interpolation and Boltzmann transport (18 atoms, 9 bands, 670 irreducible k-points): 12 s on 4 vCPUs (AMD EPYC).", "Together these used 60 vCPU-minutes."]}}